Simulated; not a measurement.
{"formula": "ZnAl5", "space_group": "Amm2", "property": "optical response and colour of a metal", "method": {"name": "r²SCAN", "program": "dft", "known_error": "In our tests on 21 metals, its reflectance near 633 nm missed the measured one by 4 percentage points in the median, but by 19 to 28 in copper, TiN and AuAl₂, and in an earlier test by 38 in VN."}, "notes": ["The spectrum is that of independent particles, without local fields or spin–orbit coupling. The free electrons' damping isn't calculated, but taken as 0.1 eV. The transitions between bands are smeared by 0.1 eV, and their lifetimes, which would smooth peaks and dips, are left out.", "A reflectance is a flat surface's at normal incidence, and the colour is that of its mirror reflection in daylight. They and ε are means over polarisations. The film is free-standing and has that mean ε, and the sunlight is AM1.5G. The sphere is far smaller than the wavelength, and a value for a range is a mean over photon energy.", "The lowest plasmon is taken as the first energy at which ε₁ rises through zero with an ε₂ under 2, or under 5 if that zero is sharp. The strongest peak of energy loss can lie far higher. Over 8 eV ε₁ often grazes zero, so the plasmon can be many eV wide, and another zero could have counted. Its energy hasn't been tested against measurement."], "caution": "The crystal's structure or ground state is in some doubt; see the notes after the results.", "structure": {"cell": {"a": 4.669, "b": 2.802, "c": 14.521}, "sites": [["Zn", "2a", 0, 0, 0], ["Al", "2a", 0, 0, 0.3336], ["Al", "2a", 0, 0, 0.665], ["Al", "2b", 0.5, 0, 0.221], ["Al", "2b", 0.5, 0, 0.5536], ["Al", "2b", 0.5, 0, 0.8881]], "relaxed_in": "r²SCAN", "starting_structure": "a calculated one from the Alexandria database"}, "values": {"unscreened_plasma_energy_of_free_electrons_eV": 10.98, "least_unscreened_plasma_energy_over_polarisations_eV": 10.5, "polarisation_of_plasmon_and_onset": "along a", "lowest_plasmon_eV": 15.63, "interband_onset_eV": null, "reflectance_percent": {"450 nm": 94, "550 nm": 94, "633 nm": 93, "650 nm": 93}, "permittivity_at_633_nm": {"ε1": -61, "ε2": 17}, "interband_ε2": {"0.5 eV": 173, "0.75 eV": 102, "1 eV": 113, "1.25 eV": 57, "1.5 eV": 38, "2 eV": 15, "3 eV": 4.0, "5 eV": 0.98}, "plasmonic_quality_−ε1/ε2_at_633_nm": 3.5, "colour_CIELAB": {"L*": 97, "a*": 0, "b*": 0, "C*": 0}, "sunlight_absorbed_by_an_opaque_piece_percent": 7, "daylight_through_a_10_nm_film_percent": 8, "width_of_hyperbolic_range_eV": 0.0, "absorption_of_a_small_sphere_in_water_um2_per_um3": {"400 to 700 nm": 1.7, "700 to 1350 nm": 0.54}, "mean_interband_ε2_from_800_to_2500_nm": 90}, "ground_state": {"method": "r²SCAN", "program": "dft", "energy_above_hull_meV_per_atom": 60, "magnetic_order": "none"}, "notes_on_the_results": {"notes": ["The free electrons' plasma energy is 10.98 eV (11.7 along a, 10.5 along b and 10.7 along c). The plasmon is given for light polarised along a, where the crystal conducts best. With the transitions between bands, the lowest plasmon lies at 15.63 eV, where that polarisation's ε₁ rises through zero and ε₂, with the free electrons' part, is 0.15.", "For light polarised along a, the ε₂ of the transitions between bands is already over 1 at 0.3 eV, the lowest energy that is looked at, so no onset is given. But it falls under 1 higher up. Counting only energies below 5 eV, it stays there longest from 4.39 eV, and that stretch lasts up to 19 eV, as far as is looked. A clear window, in which it stays under 1 just above the plasmon, is looked for only where the plasmon lies under 5 eV.", "The absorption of a small sphere of it in water has no strong, clear peak between 0.5 and 5 eV, but rises to 22 μm² per μm³ by 5 eV. The sphere's plasmon needs ε₁ near −3.5 and a small ε₂.", "The remaining notes are on the crystal's structure and ground state.", "Another structure of this formula, one from Alexandria in space group P4/mmm, lies 44 meV per atom below the crystal."]}, "run_times": {"this_property": ["r²SCAN single point with independent-particle optics (6 atoms, 630 k-points, 315-point k-mesh for the optics, 47 bands, k·p interpolation between the k-points): 2.3 min on 4 vCPUs (Intel Xeon)."]}}